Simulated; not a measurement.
{"series": "Core levels after adsorption of Hhfac on NHx-ended nitrides", "what_changes": "the nitride", "about": "These values are gathered from the members' own records, and the series may have further members that aren't given here. A pair of members is compared in the methods that have both. The methods disagree on it if two put it in opposite orders, each by more than any stated margin, and it's otherwise too close to tell if one is within that margin. Signs are counted likewise. A percentage is null where the mean size is within the margin. Agreement between methods doesn't show that they're right.", "quantities": [{"quantity": "shift from free Hhfac's C bonded to O and 2 C, in eV", "methods_and_checks": ["Plane-wave PAW DFT in VASP 6.6.1, as the difference of total energies with and without a core hole, corrected on a surface for the hole's periodic images. Each functional takes the same structure, which r²SCAN+rVV10 in our DFT code relaxed, mostly from a learned potential's proposal. Each element's binding energies are tied to one measured line, so the functionals' agreement on their size shows little, and it's their changes between members that test them. The runs have a frozen core, and on our test molecules r²SCAN's 2p shifts of Al, Si, P and S were on average 6 to 7% larger than all-electron PySCF's, by up to 0.6 eV, and some metals' were off by as large a share or more. A small shift whose initial- and final-state parts nearly cancel can be off by a larger one. A member with unlike atoms of an element gives the sort that its note names. Unless the quantity names an element, that atom can be of another element from one member to the next, as the one that binds comes first. Outside metals each face has its own zero, its vacuum level, so a change of binding energy between faces includes that of their potentials, and spectra wouldn't show it as it stands. Members can differ in their site and coverage, and their own records have the known errors."], "members": [{"member": "β-Si₃N₄(0001) with 6.0 NH₂ and 6.0 NH per nm²", "note": "1s of C in Hhfac, bonded to O and 2 C, and to N of the surface; counted from free Hhfac's C bonded to O and 2 C (the one at 294.33 eV in r²SCAN, 1.31, 1.36 and 1.52 Å from its heavy neighbours); its sort is unchecked against measurements", "r²SCAN": -2.31, "HSE06": -2.29, "PBEsol": -2.33}, {"member": "TiN(111), with a full layer of NH in the places of the next N", "note": "1s of C in Hhfac, bonded to O and 2 C, and to Ti of the surface; counted from free Hhfac's C bonded to O and 2 C (the one at 294.47 eV in r²SCAN, 1.23, 1.43 and 1.54 Å from its heavy neighbours); its sort is unchecked against measurements", "r²SCAN": -6.37, "RPBE": -6.18, "PBEsol": -6.13}], "agreement": {"margin": 0.1, "all methods": {"on_each_member's_sign": {"agree": 2, "disagree": 0}, "on_each_pair's_order": {"agree": 1, "disagree": 0}}, "PBEsol against r²SCAN": {"on_each_member's_sign": {"agree": 2, "disagree": 0}, "on_each_pair's_order": {"agree": 1, "disagree": 0}, "mean_difference": 0.11, "mean_absolute_difference_as_percent_of_the_mean_size": 3.0, "mean_absolute_difference_in_changes_between_members_as_percent_of_their_mean_size": 6.4}}}, {"quantity": "shift from free Hhfac's F bonded to C, in eV", "methods_and_checks": ["Plane-wave PAW DFT in VASP 6.6.1, as the difference of total energies with and without a core hole, corrected on a surface for the hole's periodic images. Each functional takes the same structure, which r²SCAN+rVV10 in our DFT code relaxed, mostly from a learned potential's proposal. Each element's binding energies are tied to one measured line, so the functionals' agreement on their size shows little, and it's their changes between members that test them. The runs have a frozen core, and on our test molecules r²SCAN's 2p shifts of Al, Si, P and S were on average 6 to 7% larger than all-electron PySCF's, by up to 0.6 eV, and some metals' were off by as large a share or more. A small shift whose initial- and final-state parts nearly cancel can be off by a larger one. A member with unlike atoms of an element gives the sort that its note names. Unless the quantity names an element, that atom can be of another element from one member to the next, as the one that binds comes first. Outside metals each face has its own zero, its vacuum level, so a change of binding energy between faces includes that of their potentials, and spectra wouldn't show it as it stands. Members can differ in their site and coverage, and their own records have the known errors."], "members": [{"member": "β-Si₃N₄(0001) with 6.0 NH₂ and 6.0 NH per nm²", "note": "1s of F in Hhfac, bonded to C; the mean of 3 at -3.16 and 3 at -2.76 in r²SCAN; counted from free Hhfac's F bonded to C (the mean of 3 such atoms, at 694.42 eV in r²SCAN) and free Hhfac's F bonded to C (the mean of 3 such atoms, at 694.56 eV in r²SCAN, which lie from 694.52 to 694.63); its sort is unchecked against measurements", "r²SCAN": -2.96, "HSE06": -2.99, "PBEsol": -2.97}, {"member": "TiN(111), with a full layer of NH in the places of the next N", "note": "1s of F in Hhfac, bonded to C; counted from free Hhfac's F bonded to C (the mean of 6 such atoms, at 694.49 eV in r²SCAN, which lie from 694.41 to 694.63); its sort is unchecked against measurements", "r²SCAN": -3.84, "RPBE": -3.86, "PBEsol": -3.85}], "agreement": {"margin": 0.1, "all methods": {"on_each_member's_sign": {"agree": 2, "disagree": 0}, "on_each_pair's_order": {"agree": 1, "disagree": 0}}, "PBEsol against r²SCAN": {"on_each_member's_sign": {"agree": 2, "disagree": 0}, "on_each_pair's_order": {"agree": 1, "disagree": 0}, "mean_difference": -0.01, "mean_absolute_difference_as_percent_of_the_mean_size": 0.3, "mean_absolute_difference_in_changes_between_members_as_percent_of_their_mean_size": 0.0}}}, {"quantity": "shift from free Hhfac's O bonded to H and C, in eV", "methods_and_checks": ["Plane-wave PAW DFT in VASP 6.6.1, as the difference of total energies with and without a core hole, corrected on a surface for the hole's periodic images. Each functional takes the same structure, which r²SCAN+rVV10 in our DFT code relaxed, mostly from a learned potential's proposal. Each element's binding energies are tied to one measured line, so the functionals' agreement on their size shows little, and it's their changes between members that test them. The runs have a frozen core, and on our test molecules r²SCAN's 2p shifts of Al, Si, P and S were on average 6 to 7% larger than all-electron PySCF's, by up to 0.6 eV, and some metals' were off by as large a share or more. A small shift whose initial- and final-state parts nearly cancel can be off by a larger one. A member with unlike atoms of an element gives the sort that its note names. Unless the quantity names an element, that atom can be of another element from one member to the next, as the one that binds comes first. Outside metals each face has its own zero, its vacuum level, so a change of binding energy between faces includes that of their potentials, and spectra wouldn't show it as it stands. Members can differ in their site and coverage, and their own records have the known errors."], "members": [{"member": "β-Si₃N₄(0001) with 6.0 NH₂ and 6.0 NH per nm²", "note": "1s of O in Hhfac, bonded to H and C; counted from free Hhfac's O bonded to H and C; its sort is unchecked against measurements", "r²SCAN": -4.41, "HSE06": -4.42, "PBEsol": -4.39}, {"member": "TiN(111), with a full layer of NH in the places of the next N", "note": "1s of O in Hhfac, bonded to H and C; counted from free Hhfac's O bonded to H and C; its sort is unchecked against measurements", "r²SCAN": -4.43, "RPBE": -4.39, "PBEsol": -4.38}], "agreement": {"margin": 0.1, "all methods": {"on_each_member's_sign": {"agree": 2, "disagree": 0}, "on_each_pair's_order": {"agree": 0, "disagree": 0, "too_close_to_tell": 1}}, "PBEsol against r²SCAN": {"on_each_member's_sign": {"agree": 2, "disagree": 0}, "on_each_pair's_order": {"agree": 0, "disagree": 0, "too_close_to_tell": 1}, "mean_difference": 0.035, "mean_absolute_difference_as_percent_of_the_mean_size": 0.8, "mean_absolute_difference_in_changes_between_members_as_percent_of_their_mean_size": null}}}, {"quantity": "shift from free Hhfac's O bonded to C, in eV", "methods_and_checks": ["Plane-wave PAW DFT in VASP 6.6.1, as the difference of total energies with and without a core hole, corrected on a surface for the hole's periodic images. Each functional takes the same structure, which r²SCAN+rVV10 in our DFT code relaxed, mostly from a learned potential's proposal. Each element's binding energies are tied to one measured line, so the functionals' agreement on their size shows little, and it's their changes between members that test them. The runs have a frozen core, and on our test molecules r²SCAN's 2p shifts of Al, Si, P and S were on average 6 to 7% larger than all-electron PySCF's, by up to 0.6 eV, and some metals' were off by as large a share or more. A small shift whose initial- and final-state parts nearly cancel can be off by a larger one. A member with unlike atoms of an element gives the sort that its note names. Unless the quantity names an element, that atom can be of another element from one member to the next, as the one that binds comes first. Outside metals each face has its own zero, its vacuum level, so a change of binding energy between faces includes that of their potentials, and spectra wouldn't show it as it stands. Members can differ in their site and coverage, and their own records have the known errors."], "members": [{"member": "β-Si₃N₄(0001) with 6.0 NH₂ and 6.0 NH per nm²", "note": "1s of O in Hhfac, bonded to C; counted from free Hhfac's O bonded to C; its sort is unchecked against measurements", "r²SCAN": -4.38, "HSE06": -4.51, "PBEsol": -4.33}, {"member": "TiN(111), with a full layer of NH in the places of the next N", "note": "1s of O in Hhfac, bonded to C, and to Ti of the surface; counted from free Hhfac's O bonded to C; its sort is unchecked against measurements", "RPBE": -4.8, "PBEsol": -4.73}]}, {"quantity": "shift from free Hhfac's C bonded to 3 F and C, in eV", "methods_and_checks": ["Plane-wave PAW DFT in VASP 6.6.1, as the difference of total energies with and without a core hole, corrected on a surface for the hole's periodic images. Each functional takes the same structure, which r²SCAN+rVV10 in our DFT code relaxed, mostly from a learned potential's proposal. Each element's binding energies are tied to one measured line, so the functionals' agreement on their size shows little, and it's their changes between members that test them. The runs have a frozen core, and on our test molecules r²SCAN's 2p shifts of Al, Si, P and S were on average 6 to 7% larger than all-electron PySCF's, by up to 0.6 eV, and some metals' were off by as large a share or more. A small shift whose initial- and final-state parts nearly cancel can be off by a larger one. A member with unlike atoms of an element gives the sort that its note names. Unless the quantity names an element, that atom can be of another element from one member to the next, as the one that binds comes first. Outside metals each face has its own zero, its vacuum level, so a change of binding energy between faces includes that of their potentials, and spectra wouldn't show it as it stands. Members can differ in their site and coverage, and their own records have the known errors."], "members": [{"member": "β-Si₃N₄(0001) with 6.0 NH₂ and 6.0 NH per nm²", "note": "1s of C in Hhfac, bonded to 3 F and C; the mean of 1 at -3.16 and 1 at -3.22 in r²SCAN; counted from free Hhfac's C bonded to 3 F and C (the one at 298.76 eV in r²SCAN, 1.32, 1.34, 1.35 and 1.54 Å from its heavy neighbours) and free Hhfac's C bonded to 3 F and C (the one at 299.11 eV in r²SCAN, 1.34, 1.34, 1.34 and 1.52 Å from its heavy neighbours); its own record has a doubt; its sort is unchecked against measurements. At least one line's energy was slow to settle, probably as electrons drifted into a level that the hole pulls down, so every functional's value may include some or all of that transfer.", "r²SCAN": -3.19, "HSE06": -3.21, "PBEsol": -3.18}, {"member": "TiN(111), with a full layer of NH in the places of the next N", "note": "1s of C in Hhfac, bonded to 3 F and C; the mean of 1 at -4.21 and 1 at -4.18 in r²SCAN; counted from free Hhfac's C bonded to 3 F and C (the one at 298.76 eV in r²SCAN, 1.32, 1.34, 1.35 and 1.54 Å from its heavy neighbours) and free Hhfac's C bonded to 3 F and C (the one at 299.11 eV in r²SCAN, 1.34, 1.34, 1.34 and 1.52 Å from its heavy neighbours); its sort is unchecked against measurements", "r²SCAN": -4.2, "RPBE": -4.22, "PBEsol": -4.23}], "agreement": {"margin": 0.1, "all methods": {"on_each_member's_sign": {"agree": 2, "disagree": 0}, "on_each_pair's_order": {"agree": 1, "disagree": 0}}, "PBEsol against r²SCAN": {"on_each_member's_sign": {"agree": 2, "disagree": 0}, "on_each_pair's_order": {"agree": 1, "disagree": 0}, "mean_difference": -0.01, "mean_absolute_difference_as_percent_of_the_mean_size": 0.5, "mean_absolute_difference_in_changes_between_members_as_percent_of_their_mean_size": 4.0}}}, {"quantity": "shift from free Hhfac's C bonded to H and 2 C, in eV", "methods_and_checks": ["Plane-wave PAW DFT in VASP 6.6.1, as the difference of total energies with and without a core hole, corrected on a surface for the hole's periodic images. Each functional takes the same structure, which r²SCAN+rVV10 in our DFT code relaxed, mostly from a learned potential's proposal. Each element's binding energies are tied to one measured line, so the functionals' agreement on their size shows little, and it's their changes between members that test them. The runs have a frozen core, and on our test molecules r²SCAN's 2p shifts of Al, Si, P and S were on average 6 to 7% larger than all-electron PySCF's, by up to 0.6 eV, and some metals' were off by as large a share or more. A small shift whose initial- and final-state parts nearly cancel can be off by a larger one. A member with unlike atoms of an element gives the sort that its note names. Unless the quantity names an element, that atom can be of another element from one member to the next, as the one that binds comes first. Outside metals each face has its own zero, its vacuum level, so a change of binding energy between faces includes that of their potentials, and spectra wouldn't show it as it stands. Members can differ in their site and coverage, and their own records have the known errors."], "members": [{"member": "β-Si₃N₄(0001) with 6.0 NH₂ and 6.0 NH per nm²", "note": "1s of C in Hhfac, bonded to H and 2 C; counted from free Hhfac's C bonded to H and 2 C; its sort is unchecked against measurements", "r²SCAN": -4.05, "HSE06": -4.09, "PBEsol": -4.01}, {"member": "TiN(111), with a full layer of NH in the places of the next N", "note": "1s of C in Hhfac, bonded to H and 2 C; counted from free Hhfac's C bonded to H and 2 C; its sort is unchecked against measurements", "r²SCAN": -4.36, "RPBE": -4.36, "PBEsol": -4.33}], "agreement": {"margin": 0.1, "all methods": {"on_each_member's_sign": {"agree": 2, "disagree": 0}, "on_each_pair's_order": {"agree": 1, "disagree": 0}}, "PBEsol against r²SCAN": {"on_each_member's_sign": {"agree": 2, "disagree": 0}, "on_each_pair's_order": {"agree": 1, "disagree": 0}, "mean_difference": 0.035, "mean_absolute_difference_as_percent_of_the_mean_size": 0.8, "mean_absolute_difference_in_changes_between_members_as_percent_of_their_mean_size": 3.2}}}, {"quantity": "shift from the substrate's own line, of a surface atom that the species has changed, in eV", "methods_and_checks": ["Plane-wave PAW DFT in VASP 6.6.1, as the difference of total energies with and without a core hole, corrected on a surface for the hole's periodic images. Each functional takes the same structure, which r²SCAN+rVV10 in our DFT code relaxed, mostly from a learned potential's proposal. Each element's binding energies are tied to one measured line, so the functionals' agreement on their size shows little, and it's their changes between members that test them. The runs have a frozen core, and on our test molecules r²SCAN's 2p shifts of Al, Si, P and S were on average 6 to 7% larger than all-electron PySCF's, by up to 0.6 eV, and some metals' were off by as large a share or more. A small shift whose initial- and final-state parts nearly cancel can be off by a larger one. A member with unlike atoms of an element gives the sort that its note names. Unless the quantity names an element, that atom can be of another element from one member to the next, as the one that binds comes first. Outside metals each face has its own zero, its vacuum level, so a change of binding energy between faces includes that of their potentials, and spectra wouldn't show it as it stands. Members can differ in their site and coverage, and their own records have the known errors."], "members": [{"member": "β-Si₃N₄(0001) with 6.0 NH₂ and 6.0 NH per nm²", "note": "1s of surface N bonded to 2 H and Si, and to C of the species; its sort is unchecked against measurements", "r²SCAN": 3.45, "HSE06": 3.55, "PBEsol": 3.24}, {"member": "TiN(111), with a full layer of NH in the places of the next N", "note": "2p3/2 of surface Ti bonded to 3 N, and to O and C of the species; its sort is unchecked against measurements", "r²SCAN": 0.65, "RPBE": 0.48, "PBEsol": 0.42}], "agreement": {"margin": 0.1, "all methods": {"on_each_member's_sign": {"agree": 2, "disagree": 0}, "on_each_pair's_order": {"agree": 1, "disagree": 0}}, "PBEsol against r²SCAN": {"on_each_member's_sign": {"agree": 2, "disagree": 0}, "on_each_pair's_order": {"agree": 1, "disagree": 0}, "mean_difference": -0.22, "mean_absolute_difference_as_percent_of_the_mean_size": 10.7, "mean_absolute_difference_in_changes_between_members_as_percent_of_their_mean_size": 0.7}}}]}